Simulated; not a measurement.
{"material": "HfO2 with Al on 3.12% of the cation sites and Nb on 3.12% of the cation sites, stress-free", "series": ["HfO2 with 1 X on cation sites and 1 Nb on cation sites, in a cell of 32 formula units, stress-free: the element X changes", "HfO2 with 1 Al on cation sites and 1 X on cation sites, in a cell of 32 formula units, stress-free: the element X changes", "HfO2 with n Al on cation sites and n Nb on cation sites, in a cell of 32 formula units, stress-free: the number n changes"], "method": "Plane-wave PAW DFT in our DFT code, with static nuclei, in a neutral periodic cell of 32 formula units, Hf30AlNbO64. Structures were searched with the learned potential PET-MAD, which also proposed the steps, and relaxed on r²SCAN+rVV10's forces at the k-point (¼, ¼, ¼). Values in r²SCAN, PBEsol and LDA are each relaxed again in that functional, on its own lattice, and HSE06's are single points on the r²SCAN+rVV10 structures. Energies, gaps and charges are taken on four k-points that include Γ, after a search for lower electronic states, which also tries spin in the main method, and in the others if the gap is narrow. A gap is between the last filled and the first empty level there, a defect's included. The smooth cutoff is centred at 570 eV, or 510 eV in HSE06. The cell's edges are free and its angles held. The polar phase's long axis is a, its polar and spacer layers alternate along b, and its polar axis is c. Space groups are those of the pure oxides. The starting state was tested for a plateau by relaxing its atoms further, towards 0.001 eV/Å, and then its cell if they moved, and any fall of over 0.5 meV per formula unit was kept. The reversed states and any minimum on a route weren't tested so. The cations are in one fixed quasi-random arrangement. Coordinations are Hoppe's effective ones, with their weighted bond lengths. The dopants' and vacancies' sites aren't searched again in the reversed state, so it can differ in energy. Uniform reversal is a climbing elastic band on which the rows of anions along c are held in step, as is the ions' net shift along a and b. The atoms are otherwise free. A barrier is its top over the starting state. That top wasn't tested for a second unstable direction, so a lower way may lie beside it. The polarisation is half the charge that a reversal moves along c, by Berry phases. Those phases, and the images' and the reversed state's energies, are at (¼, ¼, ¼). The steepest slope is the field along c at which the band's own path would run downhill throughout. Nothing is relaxed in a field, so it only estimates the intrinsic coercive field. Real films switch by nuclei and moving walls, at lower fields. The free path holds no atoms, and its barrier depends on the cell's size. It was searched with PET-MAD, on which its way between the saddles rests. The other methods have only the saddle that is highest in the main one.", "known_errors": ["The checks against measurements give mean differences, for r²SCAN+rVV10 unless another method is named. Our marks were set beforehand. A value's is in brackets, and changes between compositions or stresses have to be within 50% of their size, with 80% going the right way.", "The polarisation by the tetragonal route, against spontaneous ones inferred from Y-doped HfO2 films: 12% off on 3 values (mark 20%). This met our marks.", "That polarisation, against √3 times the remanent one of (111) HfO2 films with Ce, Y or Zr: 2.1 times as large on 5 values (mark 20%); the changes are 46% off; 2 of 2 go the right way. This missed our marks. A remanent value counts only the part of a film that is polar and switches.", "The steepest slope of a uniform reversal's energy against its polarisation, on the route where it's least, against the coercive fields along c of (111) HfO2 films with Ce, Y or Zr: 7.7 times as large on 5 values (mark 50%). This missed our marks. Films switch by nuclei and moving walls.", "Barriers have no measured values. Other dopants weren't checked, nor the effects of vacancies or strain.", "VASP's r²SCAN+rVV10 differs by 4% on 22 barriers (of 74 meV per formula unit on average).", "In undoped crystals, on 24 barriers (of 106 meV per formula unit on average), the differences from the RPA are 5% for r²SCAN+rVV10, 7% for r²SCAN, 5% for PBEsol, 9% for LDA and 12% for HSE06.", "The free path is searched twice, the second time harder, and the lower sound one is kept. ", "Our DFT code warns that the Berry phases' mesh is coarse, but 2×2×4 k-points changed 15 polarisations by 0.3% at most.", "Another quasi-random arrangement of the dopants changed 48 uniform barriers by 11% on average, and 37 meV per formula unit at most."], "starting_state": {"r²SCAN+rVV10": {"a_b_c_A": [5.23, 5.0, 5.033], "volume_per_cation_site_A3": 32.9, "by_element": {"Al": {"coordination": 5.5, "bond_A": 1.967, "bader_charge_e": 2.6}, "Hf": {"coordination": 6.7, "bond_A": 2.128, "bader_charge_e": 2.73}, "Nb": {"coordination": 6.5, "bond_A": 2.042, "bader_charge_e": 2.88}, "O": {"coordination": 3.4, "bond_A": 2.118, "bader_charge_e": -1.37}}, "mean_anion_shifts_from_fluorite_A": {"tetragonal_along_a": 0.361, "polar_along_c": 0.274, "antipolar_along_c": 0.285}}, "gap_eV": {"r²SCAN+rVV10": 3.45, "HSE06": 4.56}}, "uniform_reversal": {"by the tetragonal structure": {"motion": "The threefold oxygens go back through their fluorite sites, and the same layers end polar.", "barrier_meV_per_formula_unit": {"r²SCAN+rVV10": 64.6, "r²SCAN": 59.6, "PBEsol": 64.1, "LDA": 65.6, "HSE06": 55.8}, "polarisation_uC_per_cm2": {"r²SCAN+rVV10": 52.0, "r²SCAN": 49.6, "PBEsol": 52.4, "LDA": 55.2}, "steepest_slope_as_a_field_there_and_back_MV_per_cm": {"r²SCAN+rVV10": [15.8, 15.3], "r²SCAN": [14.5, 13.7], "PBEsol": [16.2, 16.1], "LDA": [17.3, 16.6]}, "reversed_state's_energy_meV_per_formula_unit": {"r²SCAN+rVV10": -0.7, "r²SCAN": -0.9, "PBEsol": -0.6, "LDA": -0.5}, "r²SCAN+rVV10": {"tetragonal_minimum": "a distorted one, in which only 53% of the Hf and Zr that could have eight bonds keep them", "anions'_mean_travel_against_the_cations_A": 0.548, "effective_charge_of_an_anion_over_that_travel_e": -1.95, "images": {"charge_switched_uC_per_cm2": [0.0, 7.2, 14.7, 22.6, 31.5, 40.9, 49.7, 59.8, 70.4, 79.6, 88.4, 96.5, 104.1], "energy_meV_per_formula_unit": [0.0, 10.6, 34.1, 54.7, 62.8, 57.6, 51.7, 58.3, 64.7, 56.8, 35.3, 10.7, -0.7], "largest_force_left_eV_per_A": 0.04}}, "top": {"r²SCAN+rVV10": {"a_b_c_A": [5.225, 5.044, 5.046], "volume_per_cation_site_A3": 33.24, "by_element": {"Al": {"coordination": 4.0, "bond_A": 1.829, "bader_charge_e": 2.59}, "Hf": {"coordination": 6.2, "bond_A": 2.115, "bader_charge_e": 2.73}, "Nb": {"coordination": 4.7, "bond_A": 1.954, "bader_charge_e": 2.86}, "O": {"coordination": 3.0, "bond_A": 2.098, "bader_charge_e": -1.37}}, "mean_anion_shifts_from_fluorite_A": {"tetragonal_along_a": 0.332, "polar_along_c": -0.092, "antipolar_along_c": -0.093}}, "gap_eV": {"r²SCAN+rVV10": 3.77, "HSE06": 4.9}}}, "with the layers changing roles": {"motion": "The spacer layers turn polar as the polar ones turn into spacers. Halfway is the Pbcn structure, or the tetragonal one where the antipolar shift vanishes.", "barrier_meV_per_formula_unit": {"r²SCAN+rVV10": 66.5, "r²SCAN": 41.5, "PBEsol": 66.0, "HSE06": 26.4}, "HSE06_along_the_band": {"about": "The r²SCAN+rVV10 top is image 3, where the start is 0. HSE06 was run on each inner image whose r²SCAN+rVV10 energy over the start is positive and exceeds 80% of HSE06's at that top, and its highest counts as its top. Its own path wasn't relaxed.", "energy_by_image_meV_per_formula_unit": {"2": 26.4, "3": 25.7, "4": 12.1, "5": -7.3, "6": -22.9, "7": -4.5, "8": 21.2, "9": 25.3, "10": 17.5}}, "polarisation_uC_per_cm2": {"r²SCAN+rVV10": 51.9, "r²SCAN": 49.4, "PBEsol": 52.3, "LDA": 55.1}, "steepest_slope_as_a_field_there_and_back_MV_per_cm": {"r²SCAN+rVV10": [12.8, 12.7], "r²SCAN": [16.6, 16.3], "PBEsol": [12.6, 12.4], "LDA": [17.4, 17.7]}, "reversed_state's_energy_meV_per_formula_unit": {"r²SCAN": -2.1, "PBEsol": -1.8, "LDA": -1.7}, "antipolar_shift_near_halfway_A": {"r²SCAN+rVV10": 0.4, "r²SCAN": 0.4, "PBEsol": 0.4, "LDA": 0.39}, "r²SCAN+rVV10": {"anions'_mean_travel_against_the_cations_A": 0.546, "effective_charge_of_an_anion_over_that_travel_e": -1.95, "images": {"charge_switched_uC_per_cm2": [0.0, 10.8, 24.4, 37.1, 42.9, 48.0, 52.0, 57.5, 66.9, 73.7, 83.0, 93.8, 103.7], "energy_meV_per_formula_unit": [0.0, 15.0, 50.2, 66.6, 61.9, 50.7, 42.8, 52.2, 63.5, 58.0, 38.4, 10.9], "largest_force_left_eV_per_A": 0.05}}, "top": {"r²SCAN+rVV10": {"a_b_c_A": [5.491, 4.974, 5.099], "volume_per_cation_site_A3": 34.82, "by_element": {"Al": {"coordination": 5.8, "bond_A": 1.948, "bader_charge_e": 2.6}, "Hf": {"coordination": 5.8, "bond_A": 2.085, "bader_charge_e": 2.74}, "Nb": {"coordination": 5.6, "bond_A": 1.981, "bader_charge_e": 2.9}, "O": {"coordination": 2.9, "bond_A": 2.076, "bader_charge_e": -1.37}}, "mean_anion_shifts_from_fluorite_A": {"tetragonal_along_a": 0.485, "polar_along_c": 0.09, "antipolar_along_c": 0.316}}, "gap_eV": {"r²SCAN+rVV10": 3.91, "HSE06": 5.02}}}, "across the cation planes": {"motion": "The threefold oxygens go on through a plane of cations, by the Pbcm structure. That moves charge the opposite way to the other two routes.", "barrier_meV_per_formula_unit": {"r²SCAN+rVV10": 159.9, "r²SCAN": 174.3, "PBEsol": 161.3, "LDA": 156.3, "HSE06": 191.3}, "polarisation_uC_per_cm2": {"r²SCAN+rVV10": 70.7, "r²SCAN": 72.4, "PBEsol": 70.3, "LDA": 69.6}, "steepest_slope_as_a_field_there_and_back_MV_per_cm": {"r²SCAN+rVV10": [15.7, 15.6], "r²SCAN": [16.7, 16.4], "PBEsol": [16.5, 16.1], "LDA": [17.7, 16.9]}, "reversed_state's_energy_meV_per_formula_unit": {"r²SCAN+rVV10": -1.8, "r²SCAN": -2.0, "PBEsol": -1.7, "LDA": -1.6}, "r²SCAN+rVV10": {"anions'_mean_travel_against_the_cations_A": 0.712, "effective_charge_of_an_anion_over_that_travel_e": -2.04, "images": {"charge_switched_uC_per_cm2": [0.0, 8.3, 20.3, 35.2, 52.0, 70.1, 89.5, 107.1, 121.9, 133.3, 141.3], "energy_meV_per_formula_unit": [0.0, 10.6, 46.6, 94.3, 140.6, 160.0, 138.5, 90.3, 43.5, 8.3, -1.8], "largest_force_left_eV_per_A": 0.04}}, "top": {"r²SCAN+rVV10": {"a_b_c_A": [5.242, 4.953, 4.939], "volume_per_cation_site_A3": 32.06, "by_element": {"Al": {"coordination": 5.5, "bond_A": 1.965, "bader_charge_e": 2.6}, "Hf": {"coordination": 6.2, "bond_A": 2.114, "bader_charge_e": 2.72}, "Nb": {"coordination": 5.7, "bond_A": 2.0, "bader_charge_e": 2.86}, "O": {"coordination": 3.1, "bond_A": 2.091, "bader_charge_e": -1.36}}, "mean_anion_shifts_from_fluorite_A": {"tetragonal_along_a": 0.366, "polar_along_c": 0.614, "antipolar_along_c": 0.614}}, "gap_eV": {"r²SCAN+rVV10": 3.66, "HSE06": 4.76}}}}, "easiest_uniform_route": {"r²SCAN+rVV10": "by the tetragonal structure or with the layers changing roles (within 2 meV)", "r²SCAN": "with the layers changing roles", "PBEsol": "by the tetragonal structure or with the layers changing roles (within 2 meV)", "LDA": "by the tetragonal structure", "HSE06": "with the layers changing roles"}, "lowest_free_path_found": {"search": "PET-MAD relaxed 14 paths, towards 3 reversed states. The one that was kept, by its r²SCAN+rVV10 top, began as the route by the tetragonal structure, taken as a moving front. It has 2 high summits in PET-MAD, of which r²SCAN+rVV10 refined 1.", "barrier_meV_per_formula_unit": {"r²SCAN+rVV10": 59.0, "PBEsol": 56.5, "LDA": 56.5}, "r²SCAN+rVV10": {"barrier_eV_per_cell": 1.89, "barrier_over_the_lowest_uniform_one": 0.91, "rows_of_oxygen_at_the_top": {"under a fifth of the way": 0, "on their way": 8, "over four fifths of the way": 0}}, "top": {"r²SCAN+rVV10": {"a_b_c_A": [5.208, 5.041, 5.042], "volume_per_cation_site_A3": 33.08, "by_element": {"Al": {"coordination": 4.0, "bond_A": 1.824, "bader_charge_e": 2.59}, "Hf": {"coordination": 6.3, "bond_A": 2.12, "bader_charge_e": 2.74}, "Nb": {"coordination": 5.0, "bond_A": 1.976, "bader_charge_e": 2.87}, "O": {"coordination": 3.1, "bond_A": 2.103, "bader_charge_e": -1.37}}, "mean_anion_shifts_from_fluorite_A": {"tetragonal_along_a": 0.315, "polar_along_c": -0.078, "antipolar_along_c": -0.059}}, "gap_eV": {"r²SCAN+rVV10": 3.75, "HSE06": 4.87}}}, "changes": {"from": "HfO2, stress-free", "the barrier to uniform reversal by the tetragonal structure, in meV per formula unit": {"r²SCAN+rVV10": -21.0, "r²SCAN": -25.0, "PBEsol": -15.7, "LDA": -13.3, "HSE06": -24.4, "methods_agree_on_the_sign": "yes"}, "the barrier to uniform reversal with the layers changing roles, in meV per formula unit": {"r²SCAN": -24.0, "HSE06": -25.6, "methods_agree_on_the_sign": "yes"}, "the barrier to uniform reversal across the cation planes, in meV per formula unit": {"r²SCAN+rVV10": -7.8, "r²SCAN": -7.7, "PBEsol": -9.2, "LDA": -9.9, "HSE06": -8.8, "methods_agree_on_the_sign": "yes"}, "the barrier on the lowest free path found, in meV per formula unit": {"methods_agree_on_the_sign": "too close to tell", "note": "The two paths lead to different reversed states, by different routes, which the methods can rank differently."}, "the polarisation that reverses by the tetragonal structure, in μC/cm²": {"r²SCAN": -2.6, "PBEsol": -2.0, "LDA": -1.7, "methods_agree_on_the_sign": "yes"}, "the polarisation that reverses across the cation planes, in μC/cm²": {"r²SCAN+rVV10": 2.5, "r²SCAN": 3.1, "PBEsol": 2.6, "LDA": 2.2, "methods_agree_on_the_sign": "yes"}}, "r²SCAN+rVV10_structure_at_the_top_by_the_tetragonal_structure": {"cell_A": [[10.449, 0.0, 0.0], [0.0, 10.088, 0.0], [0.0, 0.0, 10.092]], "fractional_positions": {"Al": "0.9982 0.9916 0.0265", "Hf": "0.9893 0.0048 0.5294; 0.9986 0.2334 0.2674; 0.0074 0.2334 0.7914; 0.9922 0.4869 0.0237; 0.9905 0.5008 0.5275; 0.0045 0.7566 0.2688; 0.0075 0.7514 0.7879; 0.2663 0.9993 0.2720; 0.2605 0.9970 0.7773; 0.2469 0.2448 0.0346; 0.2369 0.2425 0.5365; 0.2455 0.4980 0.7837; 0.2475 0.7469 0.0276; 0.2307 0.7455 0.5268; 0.5004 0.0058 0.0176; 0.4912 0.0053 0.5213; 0.5091 0.2513 0.2742; 0.4928 0.2603 0.7674; 0.4988 0.5118 0.0168; 0.4907 0.5078 0.5214; 0.5153 0.7462 0.2721; 0.5022 0.7480 0.7637; 0.7571 0.9971 0.2669; 0.7521 0.0146 0.7739; 0.7308 0.2571 0.0073; 0.7433 0.2491 0.5193; 0.7661 0.5012 0.2734; 0.7605 0.5147 0.7705; 0.7449 0.7560 0.0187; 0.7507 0.7545 0.5268", "Nb": "0.2529 0.4985 0.2810", "O": "0.1625 0.1394 0.1789; 0.0933 0.1395 0.4216; 0.1423 0.1190 0.6687; 0.0965 0.1069 0.9283; 0.0945 0.3727 0.1483; 0.1681 0.3873 0.4010; 0.0832 0.3617 0.6435; 0.1478 0.3596 0.8954; 0.1650 0.6302 0.1715; 0.0931 0.6323 0.4111; 0.1437 0.6183 0.6602; 0.1033 0.6154 0.9153; 0.0911 0.8703 0.1199; 0.1585 0.8734 0.3784; 0.0849 0.8614 0.6305; 0.1708 0.8482 0.8688; 0.4065 0.1392 0.1428; 0.3490 0.1342 0.4013; 0.3916 0.1330 0.6474; 0.3468 0.1333 0.8987; 0.3347 0.3998 0.1419; 0.4111 0.3899 0.3792; 0.3374 0.3853 0.6441; 0.3978 0.3847 0.8936; 0.4082 0.6465 0.1334; 0.3438 0.6307 0.3877; 0.3909 0.6394 0.6355; 0.3529 0.6330 0.8895; 0.3411 0.9008 0.1136; 0.4160 0.8875 0.3689; 0.3348 0.8933 0.6183; 0.4177 0.8934 0.8677; 0.6592 0.1132 0.1289; 0.5985 0.1072 0.3810; 0.6447 0.1136 0.6333; 0.5955 0.1298 0.8831; 0.5816 0.3596 0.1164; 0.6681 0.3499 0.3615; 0.5786 0.3543 0.6100; 0.6472 0.3772 0.8661; 0.6591 0.6120 0.1348; 0.5994 0.6030 0.3829; 0.6431 0.6170 0.6375; 0.6049 0.6285 0.8875; 0.5942 0.8669 0.1316; 0.6635 0.8543 0.3788; 0.5883 0.8630 0.6262; 0.6595 0.8786 0.8861; 0.9167 0.0906 0.1515; 0.8481 0.1282 0.3934; 0.8934 0.1405 0.6485; 0.8472 0.1421 0.8939; 0.8439 0.3626 0.1302; 0.9170 0.3843 0.3779; 0.8257 0.4008 0.6170; 0.9002 0.3887 0.8733; 0.9156 0.6050 0.1630; 0.8468 0.6257 0.4069; 0.8974 0.6370 0.6563; 0.8566 0.6352 0.9043; 0.8430 0.8482 0.1585; 0.9076 0.8813 0.3959; 0.8394 0.8910 0.6428; 0.9146 0.8928 0.9016"}}, "run_times": ["tighter r²SCAN+rVV10 relaxations of the phases in our DFT code, 15 runs (96 atoms): 78 to 354 s each on 8 vCPUs (AMD EPYC, Intel Xeon).", "one route's r²SCAN+rVV10 relaxations and elastic bands in our DFT code, with starts and steps from PET-MAD, 4 runs (96 atoms): 959 to 1,899 s each on 8 vCPUs (AMD EPYC).", "a search for paths with PET-MAD, and its r²SCAN+rVV10 saddles in our DFT code, 2 runs (96 atoms): 976 to 1,828 s each on 16 vCPUs (AMD EPYC).", "r²SCAN+rVV10 single points in our DFT code, with a search for lower electronic states and Bader charges (96 atoms): 1,147 s on 16 vCPUs (AMD EPYC).", "the phases, bands and saddle relaxed again in r²SCAN, in our DFT code, with steps from PET-MAD (96 atoms): 2,843 s on 8 vCPUs (AMD EPYC).", "tighter r²SCAN relaxations of the phases in our DFT code (96 atoms): 909 s on 8 vCPUs (Intel Xeon).", "r²SCAN single points in our DFT code, with a search for lower electronic states (96 atoms): 640 s on 16 vCPUs (AMD EPYC).", "the phases, bands and saddle relaxed again in PBEsol, in our DFT code, with steps from PET-MAD (96 atoms): 2,060 s on 8 vCPUs (AMD EPYC).", "tighter PBEsol relaxations of the phases in our DFT code (96 atoms): 205 s on 8 vCPUs (AMD EPYC).", "PBEsol single points in our DFT code, with a search for lower electronic states (96 atoms): 163 s on 16 vCPUs (AMD EPYC).", "the phases, bands and saddle relaxed again in LDA, in our DFT code, with steps from PET-MAD (96 atoms): 2,462 s on 8 vCPUs (AMD EPYC).", "tighter LDA relaxations of the phases in our DFT code (96 atoms): 322 s on 8 vCPUs (AMD EPYC).", "LDA single points in our DFT code, with a search for lower electronic states (96 atoms): 158 s on 16 vCPUs (AMD EPYC).", "HSE06 single points in our DFT code, with a search for lower electronic states (96 atoms): 92 s on one H200.", "r²SCAN+rVV10 single points in our DFT code, with a search for lower electronic states and Berry phases (96 atoms): 1,330 s on 16 vCPUs (AMD EPYC).", "r²SCAN single points in our DFT code, with a search for lower electronic states and Berry phases (96 atoms): 1,913 s on 16 vCPUs (AMD EPYC).", "PBEsol single points in our DFT code, with a search for lower electronic states and Berry phases (96 atoms): 414 s on 16 vCPUs (AMD EPYC).", "LDA single points in our DFT code, with a search for lower electronic states and Berry phases (96 atoms): 378 s on 16 vCPUs (AMD EPYC).", "r²SCAN+rVV10 single points in our DFT code, with a search for lower electronic states, 2 runs (96 atoms): 219 to 230 s each on 16 vCPUs (AMD EPYC, Intel Xeon).", "HSE06 single points in our DFT code, with a search for lower electronic states (96 atoms): 83 s on one H100."]}